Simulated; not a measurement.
{"formula": "Rb3CeNp2S6", "space_group": "C2/m", "property": "effective masses", "method": {"name": "r²SCAN+rVV10 without spin–orbit coupling or phonons, as the bare bands' conductivity masses, averaged over each edge's carriers at 300 K", "program": "The DFT code and BoltzTraP2 26.3.1"}, "notes": ["A carrier's mass is the harmonic mean over directions.", "The distance to the next band is the least at one k-point, among the states within 0.1 eV of the edge.", "A density-of-states mass is that of one band with both spins which would hold as many carriers.", "The moments are held in their order, which a real crystal may have lost at 300 K. Another order, even of nearly the same energy, can halve or double a heavy mass.", "Values are capped at 50 mₑ. A heavier mass is only rough, and the interpolation's noise can make it far too light.", "In reality an actinide's 5f bands are much changed by spin–orbit coupling and by correlation, which are left out, so the figures for any edge that is made of them are only a rough guide.", "Coordinates of k are in the reciprocal axes of the conventional cell.", "The remaining notes are on the crystal's structure and ground state.", "r²SCAN leaves the 4f electron of trivalent Ce at the Fermi level, which can make an insulator a metal. A partly filled 4f shell has several states in r²SCAN, and a calculation can end in one that is up to 0.1 eV per atom above the lowest.", "A partly filled 5f shell has several states in r²SCAN, and a calculation can end in one that is up to 0.1 eV per atom above the lowest, with another gap and another ranking of the magnetic orders.", "The ground state's moments on neptunium are the spins alone, without the orbital moments that spin–orbit coupling brings. The real moments on neptunium, and their order, may be quite different, or they may vanish.", "r²SCAN puts the filled 5f levels of neptunium too high and the empty ones too low, so the real gap may be much wider than r²SCAN's.", "r²SCAN+rVV10 can choose the wrong magnetic order, or give one to a crystal that really has none."], "caution": "Some of these results are doubtful; see the notes after them.", "values": {"electron_mass_mₑ": 0.6, "electron_masses_by_direction_mₑ": {"at 9° from a": 0.43, "along b": 0.72, "at 9° from the normal to the ab plane": 0.78}, "electron_density_of_states_mass_mₑ": 0.81, "effective_density_of_conduction_states_at_300_K_per_cm3": 1.8e+19, "conduction_bottom_at": "zone-boundary point k = (0.5, 0.5, −0.5)", "distance_to_the_next_conduction_band_of_its_spin_eV": 0.19, "distance_to_the_conduction_bottom_of_the_other_spin_eV": 0.32, "hole_mass_mₑ": 18, "hole_masses_by_direction_mₑ": {"along a": 8.6, "along b": 20, "normal to the ab plane": "over 50"}, "hole_density_of_states_mass_mₑ": 10, "effective_density_of_valence_states_at_300_K_per_cm3": 8.4e+20, "valence_top_at": "near k = (0.65, 0, −0.3)", "distance_to_the_next_valence_band_of_its_spin_eV": 0.11, "distance_to_the_valence_top_of_the_other_spin_eV": 2.29}, "structure": {"cell": {"a": 7.265, "b": 12.584, "c": 7.97, "beta": 107.69}, "sites": [["Rb", "2a", 0, 0, 0], ["Rb", "4g", 0, 0.3344, 0], ["Ce", "2d", 0, 0.5, 0.5], ["Np", "4h", 0, 0.1668, 0.5], ["S", "4i", 0.2286, 0, 0.6972], ["S", "8j", 0.2345, 0.3314, 0.6976]], "relaxed_in": "r²SCAN+rVV10", "starting_structure": "a calculated one from the Alexandria database"}, "ground_state": {"method": "r²SCAN+rVV10", "program": "dft", "energy_above_hull_meV_per_atom": 0, "magnetic_order": "ferromagnetic", "kind_of_order_is_decided_in_this_method": false}, "notes_on_the_results": {"notes": ["The valence band comes within 0.02 eV of its top at the zone-boundary point k = (0.5, 0.5, −0.5) too.", "Holes, whose edge lies at a point near k = (0.65, 0, −0.3): 8.61 mₑ along a, 20.5 along b and 640 normal to the ab plane, with a harmonic mean of 18.0. Their band comes within 0.02 eV of that edge at the zone-boundary point k = (0.5, 0.5, −0.5), where the gap counts as direct. Their density-of-states mass, that of one band with both spins which would hold as many carriers as all their valleys do, is 10.4 mₑ. At the edge's own wavevector, the next band of its spin lies 0.26 eV lower. Among the states within 0.1 eV of the edge, that vertical distance falls to about 0.11 eV. The other spin's edge lies about 2.29 eV lower.", "HSE06 puts the conduction bottom at zone-boundary point k = (0, 1, 0), so the electrons' masses may differ from these.", "HSE06 puts the valence top at Γ, so the holes' masses may differ from these.", "The gap of these bands, 0.57 eV, is well under HSE06's, 1.58, so their edges may be other states than the real ones, or have other shapes.", "The conduction band may be cerium's 4f, which r²SCAN misplaces.", "The remaining notes are on the crystal's structure and ground state.", "The magnetic order is undecided, since an order that lay near or below parallel spins in rougher runs has no final run on this structure."], "on_the_method": {"known_error": "We have no test on magnets or on bands as narrow as its holes', whose masses depend strongly on the functional, and whose real carriers often hop as small polarons."}}, "run_times": {"this_property": ["r²SCAN+rVV10 single point with band energies, 8 runs (12 atoms, 108 k-points, spin-polarised): from 2.3 min (bands at 88 k-points) to 8.0 min (bands at 320 k-points) on 16 vCPUs, summing to 41 min.", "BoltzTraP2, band interpolation and Boltzmann transport (12 atoms, 11 bands, 639 irreducible k-points): 26 s on 4 vCPUs (Intel Xeon).", "Together these used 11 vCPU-hours."]}}